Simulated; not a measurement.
{"material": "amorphous SiO₂/largely crystalline HfO₂ with an oxide layer of 50% Ac and 50% Ce, at 3.6×10¹⁴ cations/cm²", "family": "thinner and thicker dipole layers between amorphous silica and largely crystalline hafnia", "design": {"dopant": "Ce", "codopant": "Ac", "share": 50, "cations": 4}, "added_cations_1e14_per_cm2": {"Ac": 1.81, "Ce": 1.81}, "method": "Learned potentials made this structure. NEP89 quenched the two films, and PET-MAD relaxed them, and then, with every mass set to 25 u, melted the middle of the stack at 5000 K, held it at 3200 K for 4.5 ps, cooled it to 1400 K in 9 ps and then to 100 K, and relaxed it. r²SCAN at 500 eV (PAW, Γ point, dipole correction) then relaxed it for up to 12 steps, towards 0.12 eV/Å. Atoms tagged 0 stayed where the potentials put them, and those tagged 2 moved as one body. The undoped stacks' and crystalline oxides' values were calculated beforehand in the DFT code, with the same PAW files. A threshold shift is the vacuum step of a blank, which is the same stack with a layer of HfO₂, less this stack's. The blank's layer has as many cations as this one. What HSE06 adds to the blank is taken from a blank with eight. No cell was tested for whether bonds still join the silica to the hafnia.", "check_against_measurements": "At this dose the method failed its check. With La, Al and Y, mean shifts from the blank were 0.165 V off, where predicting no shift gives 0.166, though the three came out in the measured order. From the stack with no layer, which wasn't the check's zero, they were 0.05 V off. The measured values were interpolated or scaled from other doses, and the other elements and quantities are unchecked at this one. No measured shift was compared for Ac. No measured shift was compared for Ce.", "limits": "There is no silicon channel, gate metal or fixed charge, and the layer was put at the interface by hand. The potentials have no explicit long-range electrostatics. PET-MAD's energies favour large dipoles more than r²SCAN's do, so it probably exaggerates differences between layers. The slab's free faces can set its gap. The melt's height is fixed by an assumed volume for each oxide, which the added thickness mostly repeats.", "note": "This is one small glass. Its step scatters from glass to glass by 0.6 to 1.2 V, depending on the layer, so only the mean of many is a prediction. A state's shares are as the DFT code divides it among the atoms, and another division would give other shares.", "zero_of_the_shifts": "The blank only adds HfO₂ to HfO₂, which should shift nothing, yet its vacuum step lies 0.21 ± 0.05 V from that of the stack with no layer, for an unknown cause. So the zero of these shifts is unsure by about that much, and those from the blank were mostly more negative than the measured ones.", "threshold_shift_of_all_cells_V": {"mean": -0.385, "standard_error": 0.079, "cells": 124, "mean_from_the_stack_with_no_layer": -0.179}, "r2SCAN": {"vacuum_step_hafnia_less_silica_eV": -0.275, "slab_gap_eV": 0.8, "highest_filled_state_shares": {"O": 0.96, "Si": 0.0, "Hf": 0.04, "Ac": 0.0, "Ce": 0.0}, "lowest_empty_state_shares": {"O": 0.03, "Si": 0.0, "Hf": 0.0, "Ac": 0.0, "Ce": 0.97}, "threshold_shift_V": -1.187, "largest_force_left_eV_per_angstrom": 0.035, "dopants": {"Ac": {"effective_coordination_number": 6.7, "oxygen_bond_angstrom": 2.642, "share_of_its_oxygens_on_Si": 0.53, "share_of_its_oxygens_on_Hf": 0.6}, "Ce": {"effective_coordination_number": 3.7, "oxygen_bond_angstrom": 2.122, "share_of_its_oxygens_on_Si": 0.57, "share_of_its_oxygens_on_Hf": 0.14}}, "Si_O_Si_bridges": 39, "oxygens_on_one_Si": 18, "O_O_bonds": 0}, "structure_from_the_learned_potentials": {"cell_angstrom": [10.5, 10.5, 28.0], "elements": "O Si O Si O O Si Si O Si O Si O O O O Si O O O O Si Si O O O Si O O O O O Si O O O O Si O O O O Si O O Si Si Si O O O Si O O Si O O O O O O Si Si O O O O O Si Si Si Si O O O O O Hf O Hf O Hf O O O O Hf O O O Hf O O O Hf Hf O O O O O Hf O O O Hf O O O O O Hf Hf Hf Hf Hf Hf O O Hf O O O O Hf Hf O Hf O O Hf O Hf O O O O Hf Hf Hf O O O O Ac O O Ac O O O O Ce O Ce", "tags": "11000111100000111010100001100110101010001001010000001100100111111111110012121112111122121221121111122122122212211212212221221212222211112212121111111111111", "positions_angstrom": [[2.058, 0.444, 18.686], [4.818, 3.506, 13.542], [5.775, 4.204, 5.496], [0.482, 7.724, 6.139], [7.397, 4.171, 7.506], [2.767, 3.551, 9.881], [5.646, 10.2, 11.042], [5.436, 7.621, 12.441], [3.78, 3.59, 12.274], [7.151, 4.893, 6.059], [1.87, 5.605, 8.375], [2.647, 4.184, 8.385], [4.549, 8.046, 6.397], [10.038, 4.964, 7.371], [7.059, 2.57, 9.593], [7.541, 5.422, 10.229], [6.044, 5.94, 9.804], [0.224, 9.252, 5.595], [7.989, 7.692, 9.551], [6.677, 8.81, 7.51], [5.821, 1.079, 11.823], [1.114, 0.074, 6.048], [10.056, 5.0, 5.74], [2.691, 8.866, 8.3], [0.391, 0.531, 7.416], [1.177, 6.586, 12.641], [3.781, 4.356, 10.87], [0.072, 7.45, 7.715], [1.223, 1.496, 5.266], [10.129, 5.964, 9.868], [10.35, 9.861, 11.81], [8.544, 4.627, 5.235], [2.742, 9.384, 9.84], [0.797, 4.043, 5.259], [7.197, 9.495, 16.378], [3.434, 2.932, 5.55], [6.776, 10.049, 9.874], [5.918, 7.465, 7.028], [4.088, 4.281, 7.65], [10.306, 6.548, 5.257], [5.611, 6.989, 10.958], [8.363, 1.619, 7.601], [0.286, 5.98, 8.395], [2.909, 5.689, 11.099], [2.669, 10.062, 6.101], [8.7, 6.562, 10.476], [9.507, 0.617, 8.223], [7.537, 9.067, 8.856], [5.611, 6.534, 8.32], [2.092, 7.518, 6.087], [8.942, 9.605, 8.328], [4.738, 3.371, 6.453], [6.336, 3.486, 13.085], [9.829, 1.107, 9.785], [7.131, 2.637, 7.99], [1.788, 3.089, 7.513], [10.288, 0.278, 16.876], [5.706, 2.26, 7.224], [6.842, 6.506, 6.091], [1.722, 8.918, 13.705], [4.223, 9.822, 10.342], [0.433, 0.592, 10.912], [3.011, 9.07, 14.723], [5.158, 4.612, 10.131], [4.228, 9.957, 14.211], [2.165, 8.164, 10.748], [5.993, 9.131, 12.246], [1.739, 0.122, 10.064], [2.123, 2.008, 18.091], [2.52, 7.067, 11.874], [1.808, 2.898, 5.875], [3.081, 8.616, 6.735], [8.376, 1.358, 13.325], [1.966, 9.043, 22.761], [7.7, 2.698, 18.414], [5.466, 9.041, 22.757], [2.231, 9.868, 15.933], [0.423, 6.349, 18.514], [0.749, 1.802, 11.944], [3.717, 2.643, 22.323], [5.508, 5.097, 19.126], [7.026, 9.476, 18.359], [2.168, 7.85, 18.406], [4.057, 5.402, 16.969], [3.719, 4.113, 20.932], [7.218, 4.112, 20.941], [5.832, 2.351, 18.793], [1.975, 6.6, 22.705], [10.444, 7.874, 17.109], [0.216, 4.116, 20.944], [7.216, 2.639, 22.328], [5.579, 2.422, 16.82], [5.647, 0.364, 18.975], [8.966, 6.599, 22.712], [5.139, 6.439, 15.458], [9.45, 1.776, 18.041], [4.474, 4.729, 14.588], [9.357, 4.012, 11.862], [2.1, 5.426, 19.163], [1.97, 3.792, 22.753], [7.22, 1.386, 20.741], [1.237, 9.48, 17.509], [3.725, 6.641, 20.747], [0.209, 1.39, 20.746], [9.032, 5.504, 19.011], [5.469, 5.23, 21.229], [0.214, 9.361, 20.947], [7.219, 6.639, 20.75], [9.178, 6.154, 15.128], [3.715, 9.361, 20.94], [8.964, 3.79, 22.761], [10.067, 4.462, 15.595], [3.769, 6.582, 18.646], [3.718, 7.892, 22.334], [3.901, 3.341, 16.331], [0.216, 7.894, 22.34], [8.966, 5.231, 21.237], [2.223, 2.209, 16.426], [5.468, 1.347, 22.693], [7.217, 7.891, 22.337], [3.715, 1.386, 20.741], [8.66, 0.066, 19.0], [7.219, 9.358, 20.943], [5.468, 6.597, 22.706], [10.39, 8.25, 12.964], [0.215, 2.643, 22.331], [8.238, 7.893, 18.22], [5.467, 10.475, 21.224], [0.218, 6.642, 20.755], [8.964, 9.042, 22.765], [1.965, 10.478, 21.23], [5.464, 3.789, 22.754], [7.135, 6.236, 18.589], [0.683, 2.644, 18.465], [3.823, 7.516, 12.701], [3.568, 2.776, 18.374], [1.965, 1.351, 22.698], [8.965, 10.479, 21.231], [8.654, 7.823, 16.092], [1.97, 5.232, 21.231], [4.357, 2.297, 14.504], [8.963, 1.348, 22.704], [0.665, 5.156, 16.976], [5.554, 7.768, 18.583], [6.196, 0.554, 14.509], [0.68, 3.663, 14.161], [6.097, 7.006, 13.757], [0.069, 1.048, 14.541], [6.884, 6.429, 16.526], [9.034, 7.157, 11.912], [9.345, 2.667, 16.133], [9.385, 8.932, 14.527], [7.688, 2.48, 11.639], [3.679, 7.746, 15.457], [0.775, 4.094, 12.065]]}, "structure_after_r2SCAN": {"cell_angstrom": [10.5, 10.5, 28.0], "elements": "O Si O Si O O Si Si O Si O Si O O O O Si O O O O Si Si O O O Si O O O O O Si O O O O Si O O O O Si O O Si Si Si O O O Si O O Si O O O O O O Si Si O O O O O Si Si Si Si O O O O O Hf O Hf O Hf O O O O Hf O O O Hf O O O Hf Hf O O O O O Hf O O O Hf O O O O O Hf Hf Hf Hf Hf Hf O O Hf O O O O Hf Hf O Hf O O Hf O Hf O O O O Hf Hf Hf O O O O Ac O O Ac O O O O Ce O Ce", "tags": "11000111100000111010100001100110101010001001010000001100100111111111110012121112111122121221121111122122122212211212212221221212222211112212121111111111111", "positions_angstrom": [[1.704, 0.561, 18.625], [4.578, 3.54, 13.562], [5.775, 4.204, 5.496], [0.482, 7.724, 6.139], [7.397, 4.171, 7.506], [2.724, 3.55, 9.867], [5.584, 10.212, 11.015], [5.325, 7.666, 12.434], [3.623, 3.594, 12.24], [7.151, 4.893, 6.059], [1.87, 5.605, 8.375], [2.647, 4.184, 8.385], [4.549, 8.046, 6.397], [10.038, 4.964, 7.371], [7.01, 2.565, 9.576], [7.477, 5.424, 10.234], [5.99, 5.973, 9.822], [0.224, 9.252, 5.595], [7.987, 7.661, 9.489], [6.677, 8.81, 7.51], [5.711, 1.127, 11.733], [1.114, 0.074, 6.048], [10.056, 5.0, 5.74], [2.691, 8.866, 8.3], [0.391, 0.531, 7.416], [1.041, 6.585, 12.596], [3.687, 4.392, 10.867], [0.072, 7.45, 7.715], [1.223, 1.496, 5.266], [10.098, 5.936, 9.857], [10.253, 9.913, 11.797], [8.544, 4.627, 5.235], [2.69, 9.397, 9.835], [0.797, 4.043, 5.259], [6.893, 9.611, 16.276], [3.434, 2.932, 5.55], [6.765, 10.009, 9.9], [5.918, 7.465, 7.028], [4.088, 4.281, 7.65], [10.306, 6.548, 5.257], [5.568, 7.051, 10.948], [8.363, 1.619, 7.601], [0.286, 5.98, 8.395], [2.796, 5.71, 11.079], [2.669, 10.062, 6.101], [8.659, 6.544, 10.451], [9.507, 0.617, 8.223], [7.537, 9.067, 8.856], [5.611, 6.534, 8.32], [2.092, 7.518, 6.087], [8.942, 9.605, 8.328], [4.738, 3.371, 6.453], [6.12, 3.389, 13.213], [9.817, 1.135, 9.761], [7.131, 2.637, 7.99], [1.788, 3.089, 7.513], [9.978, 0.389, 16.827], [5.706, 2.26, 7.224], [6.842, 6.506, 6.091], [1.57, 8.882, 13.637], [4.183, 9.812, 10.298], [0.384, 0.624, 10.915], [2.794, 9.164, 14.695], [5.089, 4.658, 10.179], [3.981, 10.062, 14.155], [2.077, 8.174, 10.71], [5.865, 9.185, 12.268], [1.705, 0.145, 10.088], [1.793, 2.119, 18.021], [2.392, 7.093, 11.858], [1.808, 2.898, 5.875], [3.081, 8.616, 6.735], [8.23, 1.446, 13.239], [1.573, 9.191, 22.638], [7.407, 2.834, 18.312], [5.073, 9.189, 22.634], [1.902, 9.967, 15.833], [0.049, 6.474, 18.413], [0.675, 1.879, 11.908], [3.324, 2.791, 22.2], [5.14, 5.23, 19.012], [6.668, 9.588, 18.264], [1.836, 7.982, 18.306], [3.717, 5.499, 16.857], [3.326, 4.261, 20.809], [6.826, 4.26, 20.818], [5.551, 2.497, 18.719], [1.582, 6.748, 22.582], [10.11, 8.012, 17.04], [-0.177, 4.264, 20.821], [6.823, 2.787, 22.204], [5.29, 2.618, 16.751], [5.304, 0.508, 18.845], [8.573, 6.747, 22.589], [4.869, 6.515, 15.401], [9.151, 1.901, 17.972], [4.23, 4.819, 14.503], [9.247, 4.078, 11.801], [1.728, 5.564, 19.038], [1.577, 3.94, 22.63], [6.827, 1.535, 20.618], [0.924, 9.59, 17.437], [3.332, 6.789, 20.623], [-0.184, 1.538, 20.623], [8.668, 5.62, 18.899], [5.076, 5.378, 21.106], [-0.179, 9.509, 20.824], [6.826, 6.787, 20.627], [8.907, 6.323, 14.994], [3.322, 9.509, 20.817], [8.571, 3.938, 22.638], [9.742, 4.6, 15.475], [3.409, 6.702, 18.526], [3.325, 8.04, 22.21], [3.568, 3.446, 16.279], [-0.177, 8.043, 22.217], [8.573, 5.379, 21.113], [1.881, 2.268, 16.35], [5.075, 1.495, 22.57], [6.824, 8.039, 22.214], [3.322, 1.534, 20.618], [8.294, 0.201, 18.9], [6.826, 9.507, 20.819], [5.075, 6.745, 22.583], [10.228, 8.303, 12.97], [-0.178, 2.791, 22.208], [7.892, 8.016, 18.127], [5.074, 10.623, 21.1], [-0.174, 6.79, 20.632], [8.571, 9.19, 22.642], [1.572, 10.626, 21.106], [5.071, 3.937, 22.63], [6.785, 6.358, 18.486], [0.375, 2.792, 18.385], [3.712, 7.518, 12.672], [3.238, 2.882, 18.281], [1.572, 1.499, 22.574], [8.572, 10.627, 21.107], [8.352, 7.974, 15.994], [1.576, 5.38, 21.108], [3.992, 2.369, 14.492], [8.57, 1.496, 22.581], [0.301, 5.292, 16.859], [5.204, 7.892, 18.446], [5.956, 0.715, 14.461], [0.472, 3.834, 14.097], [5.957, 7.035, 13.752], [-0.029, 1.162, 14.564], [6.599, 6.5, 16.438], [8.946, 7.162, 11.88], [9.097, 2.798, 16.055], [9.21, 9.065, 14.474], [7.537, 2.559, 11.658], [3.461, 7.876, 15.464], [0.657, 4.164, 12.025]]}, "run_times": ["melt and quench of 2 cells with the learned potential PET-MAD, 64 runs (155 atoms): 1,849 to 4,348 s each on 4 vCPUs (AMD EPYC, Intel Xeon).", "r²SCAN relaxation, 128 runs (155 atoms): 403 to 8,822 s each on 16 vCPUs (AMD EPYC, Intel Xeon).", "HSE06 single point, 4 runs (155 atoms): 722 to 1,228 s each on 16 vCPUs (AMD EPYC, Intel Xeon)."]}